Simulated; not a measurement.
{"formula": "Ti3Al0.5Si0.5C2", "space_group": "P6_3/mmc", "property": "random alloy", "of": {"alloy": "Ti3Al1-xSixC2", "x": 0.5}, "method": {"name": "r²SCAN on a special quasirandom cell of 96 atoms, at 0 K and without the entropy of mixing", "program": "The DFT code, and icet 4.0 for the arrangement", "known_error": "We have no test on such alloys, and in our tests on eight alloys of two metals, the mixing energy missed the measured or fitted one by 17 meV per atom on average, and by 48 in Cu–Au."}, "notes": ["In our tests two codes' mixing energies differed by up to 1.3 meV per atom, which here would be 0.03 eV in the interaction parameter.", "Neither end member was found to have moments, and the cell was calculated without spin.", "The distances are means over each shared site's 12 nearest atoms.", "Our list of phases has no other structure of this formula, so none was compared."], "structure": {"cell": {"a": 3.069, "c": 18.118}, "sites": [["Ti", "2a", 0, 0, 0], ["Ti", "4f", "1/3", "2/3", 0.1311], [{"Al": 0.5, "Si": 0.5}, "2b", 0, 0, 0.25], ["C", "4f", "1/3", "2/3", 0.5711]], "relaxed_in": "r²SCAN", "starting_structure": "one between the relaxed Ti3AlC2 and Ti3SiC2, both begun in the structure of Ti3AlC2, which is a calculated one from the Materials Project"}, "values": {"mixing_energy_meV_per_atom": -0.8, "interaction_parameter_eV_per_shared_site": -0.018, "formation_energy_eV_per_atom": -0.906, "density_g_per_cm3": 4.39, "volume_Å3_per_atom": 12.31, "volume_above_vegards_law_percent": -0.2, "mean_nearest_neighbour_distances_Å": {"Ti–Al": 2.8, "Ti–Si": 2.78, "Al–Al": 3.03, "Al–Si": 3.05, "Si–Si": 3.18}}, "ground_state": {"method": "r²SCAN", "program": "dft", "energy_above_hull_meV_per_atom": 0}, "notes_on_the_results": {"notes": ["The mixing energy takes the end members on the cell's own k-points, and would be −0.6 meV per atom with them on their usual meshes. In our tests on small cells of metals, the k-points left errors of up to 4 meV per atom in the mixing energy.", "The structure is the supercell's average, in Ti3AlC2's symmetry, and the atoms lie up to 0.18 Å from its sites. A learned potential took the relaxation's first steps, and DFT finished it.", "The formation energy is relative to ω-Ti (lower in r²SCAN than its usual form), fcc Al, diamond Si and graphite."]}, "run_times": {"this_property": ["r²SCAN single point, 13 runs (12 atoms): from 8 s (288 k-points, light settings) to 20 s (576 k-points) on 4 vCPUs, summing to 3.0 min.", "r²SCAN single point (96 atoms, 72 k-points): 4.3 min on 16 vCPUs (AMD EPYC).", "r²SCAN relaxation, 3 runs: from 5 s (12 atoms, 288 k-points, 5 steps) to 5.6 min (96 atoms, 50 k-points, 4 steps) on 16 vCPUs (AMD EPYC), summing to 5.8 min.", "r²SCAN relaxation (12 atoms, 162 k-points, 5 steps): 14 s on 4 vCPUs (AMD EPYC).", "r²SCAN single point with band energies, 2 runs (12 atoms, 507 k-points, bands at 153 k-points): 7 to 8 s each on 16 vCPUs (AMD EPYC).", "The learned potential PET-MAD, first guess at the structure, which DFT may not use (12 atoms): 11 s on 4 vCPUs (AMD EPYC).", "The learned potential PET-MAD, relaxations of the shaken end members, with the choice of their supercell (96 atoms): 55 s on 4 vCPUs (AMD EPYC).", "icet and the learned potential PET-MAD, search for a special quasirandom structure, and its relaxation to start DFT from (96 atoms): 42 s on 4 vCPUs (AMD EPYC).", "Together these used 3.1 vCPU-hours.", "Its runs, timed or not, include those on its pure end members."]}}